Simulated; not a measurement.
{"formula": "Ba2MnAs2", "space_group": "Ibam", "property": "band gap and magnetic moments under pressure", "method": {"name": "r²SCAN+rVV10, from cells of slightly less and more volume with the shape and atoms relaxed, at 0 K", "program": "dft", "known_error": "In our tests of r²SCAN on nine mostly stiff crystals without moments, the gap's dE/d ln V was on average 1.0 eV from the measured one and its dE/dP 7 meV per GPa, though a soft crystal's error per GPa can be many times that, and those tests say nothing of a magnet's slopes."}, "notes": ["The remaining notes are on the crystal's structure and ground state.", "Without a U, the gap in r²SCAN+rVV10 of a compound with moments on an open d shell can be several times too narrow.", "r²SCAN+rVV10 can choose the wrong magnetic order, or give one to a crystal that really has none."], "structure": {"cell": {"a": 6.999, "b": 13.451, "c": 6.474}, "sites": [["Ba", "8j", 0.1846, 0.3579, 0], ["Mn", "4a", 0, 0, 0.25], ["As", "8j", 0.2025, 0.1069, 0]], "relaxed_in": "r²SCAN+rVV10", "starting_structure": "a calculated one from the Alexandria database"}, "values": {"gap_slope_with_pressure_meV_per_GPa": -48.8, "gap_slope_with_log_volume_eV": 2.09, "least_direct_gap_slope_with_log_volume_eV": 2.09, "log_moment_slope_with_log_volume": 0.22, "hydrostatic_bulk_modulus_GPa": 42.9}, "ground_state": {"method": "r²SCAN+rVV10", "program": "dft", "energy_above_hull_meV_per_atom": 0, "band_gap_eV": 0.91, "magnetic_order": "antiferromagnetic"}, "notes_on_the_results": {"notes": ["With 2% less and more volume (steps of 0.02 in ln V), and the shape and atoms relaxed, in the same magnetic order, the pressure changes by +0.90 and −0.82 GPa, which is a bulk modulus of 42.9 GPa. Each 1% of volume changes a by 0.35%, b by 0.33% and c by 0.32%.", "The r²SCAN+rVV10 gap changes by −43 meV when squeezed and by +40 meV when stretched, so dE/d ln V is 2.09 eV and dE/dP is −48.8 meV per GPa.", "The gap stays direct, so the least direct gap has nearly the same slope.", "The integral of the spin density's size, which is 0.94 μB per atom, changes by −0.45% when squeezed and by +0.41% when stretched, so d ln m/d ln V is 0.22."]}, "run_times": {"this_property": ["r²SCAN+rVV10 relaxation in a fixed cell, 7 runs (20 atoms, 72 k-points, spin-polarised): from 27 s (1 step) to 53 s (3 steps) on 16 vCPUs (AMD EPYC), summing to 4.8 min.", "r²SCAN+rVV10 single point with band energies, 3 runs (20 atoms, 72 k-points, spin-polarised): from 35 s to 45 s (both of those: bands at 32 k-points) on 16 vCPUs (AMD EPYC), summing to 2.0 min.", "Together these used 1.8 vCPU-hours."]}}